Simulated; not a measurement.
{"title": "Selective deposition: binding and first reactions of Ru(acac)₃ [tris(acetylacetonato)ruthenium] on amorphous Si₃N₄ with 4.3 NH₂ and 4.3 NH per nm²", "notation": "A star marks what is bound to the surface. acac is acetylacetonato.", "series": [{"series": "Selective deposition: Ru(acac)₃ [tris(acetylacetonato)ruthenium] on each surface", "what_changes": "the surface"}, {"series": "Selective deposition: each precursor on amorphous Si₃N₄ with 4.3 NH₂ and 4.3 NH per nm²", "what_changes": "the precursor"}], "method": {"slab": "The slab was cut from a glass that learned NEP potentials quenched from the melt, and that r²SCAN+rVV10 relaxed to zero stress. Its lower part is held, and the cut bonds there are capped with H. The learned PET-MAD-S 1.6 annealed both the glass and the slab's top, and r²SCAN+rVV10 then chose among several forms. The cell holds 2 copies of that patch, and the counts and areas in its description are for one. For this record DFT relaxed all but the 78 held atoms of the slab's 210 (Si₆₂N₉₂H₅₆), in a periodic cell of 14.85 by 15.68 Å at 91° (2.33 nm²) that is 32.5 Å high.", "dft": "Plane-wave PAW DFT, with a cutoff of 540 eV (around which the plane waves fade out), the Γ point alone, Gaussian smearing of 0.01 eV and a dipole correction. Each gas is one molecule in a box, at the same cutoff. Structures were converged on r²SCAN+rVV10's own forces, to 0.03 eV/Å unless a doubt says otherwise, by our optimiser, in which a learned potential only chooses the next point. Each energy is then a single point with a search for lower electronic states, magnetic ones included. The values in HSE06-D3(BJ), optB88-vdW and rev-vdW-DF2 are such single points on r²SCAN+rVV10's structures, and not those methods' own minima or saddles. ωB97M-V was run only where r²SCAN+rVV10 gives the slab a gap of over 1.2 eV in all the states concerned.", "search_for_poses": "Poses of the whole molecule were proposed by the learned potential PET-MAD-S 1.6.0 and another learned potential, from 240 starts and by brief heating. DFT relaxed 6 of the lowest. The bound state is the lowest that stayed whole, of those and of the reactions' own starts, and a lower one may exist.", "search_for_reactions": "The sorts of reaction were chosen by rule, from the molecule's groups and the face's sites. Each was searched with the potential PET-MAD (PET-MAD-S 1.6, learned from r²SCAN without spin), with D3(BJ) added, from many docked starts at a few sites of each kind and from the lowest poses, by climbing from half-made bonds and by driving them. A second search with a learned potential proposed further paths. DFT followed the likeliest paths of the likeliest sorts, going by their tops and by how firmly their products are held. A product is its own path's, and a lower one may lie at another site. A saddle has a negative curvature in DFT, and was followed down on both sides. No barrier was searched for between the gas, the bound state and a path's own start. A lower path, or another reaction altogether, may exist.", "warnings": "The optimiser's points go through the program's interface for dynamics, which can warn of a trajectory's energy whenever the search jumps to an unrelated structure. A real change of electronic state at a given structure shows against its single point, and is then listed as a doubt.", "states": "All of these are r²SCAN+rVV10's, unless a key names another method. An atom's number is its place in the cell, and a bonded neighbour is any atom within about 1.3 times the sum of the covalent radii, which at a saddle can be a mere contact. Energies count from the surface before the step, with any arriving gas far away. An imaginary wavenumber is from DFT's curvature along a direction that the optimiser's model gave, so its size is a lower limit. Atoms' moments are Hirshfeld's. A slab's gap and edges are those of the whole thin slab at its k-points, surface states and underside included, so they aren't the material's own. Where a molecule has no bound empty level, its LUMO is a state of its box. The dipole is the whole cell's, and is positive where its positive end is on top. Lists of vibrations hold the other atoms still, and so can give a smaller imaginary one. Positions are those of the molecule and the atoms that hold it, with the vacuum along +z."}, "known_errors": ["This method's transition states missed our check against measurements: r²SCAN+rVV10 put 18 of 19, mostly of small molecules on silicon and metals, lower against the gas than experiments do, and was off by 0.38 eV on average (76% of their mean size, or 3.7 decades in a rate at 250 °C), and rev-vdW-DF2 by 0.30 eV (59%). A second check judged r²SCAN+rVV10's mean errors by pass marks that we fixed beforehand. Its measurements are mostly of small molecules, and its desorptions mostly of weakly bound ones, near 200 K. The 55 free-energy barriers to desorption from metals were 22% off, mostly too high, which passes, but is no better than guessing one value for all (rev-vdW-DF2 was 30% off, mostly too low, and misses). Without Au and Ag r²SCAN+rVV10's error is 32%, which would miss. The 31 on bare oxides and graphite were 18% off, which passes (rev-vdW-DF2 was 29% off, and misses). The 20 prefactors of desorption were 1.5 decades off, mostly too high, which only just passes, but is no better than guessing one value for all. The 16 free-energy barriers to a first reaction on metals were 26% off, mostly too low, which misses (rev-vdW-DF2 was 26% off, mostly too low, and misses). The 14 free-energy barriers to a layer's decomposition on metals were 51% off, mostly too high, which misses, and is no better than guessing one value for all (rev-vdW-DF2 was 50% off, and misses). The worst was four times too high, in a perfect layer that left its fragments no free site, and 3 more layers gave no value. The 10 chances that a precursor reacts at a collision were 4.2 decades off, too high in 8, which misses, and is no better than guessing one value for all (rev-vdW-DF2 was 4.0 decades off, too high in 8, and misses). About half of those references are our estimates from the dose that saturates a face, whereas the calculation is for its best site. The 12 chances that H₂ or CH₄ reacts at a collision with a metal were 1.6 decades off, too high in 12, which passes (rev-vdW-DF2 was 1.0 decades off, too high in 10, and passes). The 43 full layers' densities were 27% off, which misses. On metals the outcome was right for 42 of 43 molecules that react on heating, and 18 of 27 that leave whole, which misses. Another 5 of its slowest cases hadn't ended. No rate was checked for a precursor of Mo, Ru or Hf, on a native oxide, or for any precursor on a layer.", "In r²SCAN+rVV10, 39 bound states moved by 0.02 eV on average (1% of the binding), and by 0.2 eV at most. The tops of 34 fastest reactions moved by 0.11 eV (11% of the barrier): four were lower by 0.1 to 0.5 eV, and three were higher, the worst by 0.8 and 1.2 eV. Once a slower reaction's top fell by 0.5 eV, which made it the fastest. Both searches share their potentials and their rules for sites, so they can miss the same path.", "Outside the rates, energies are electronic ones, extrapolated to no smearing, with no zero-point, thermal or entropy terms and no spin–orbit coupling. They hold for this slab and coverage, and the slab's size wasn't varied for this case.", "The face is one ideal slab, without steps, defects or impurities other than any that its description names, and it carries one such molecule in each cell.", "These are calculated steps on ideal slabs, and no forecast of whether or where a film grows, even where the methods agree. A rule that we built on such steps called 22 of 50 published cases of selective deposition rightly (44%), where always saying “no selectivity” gets 25.", "The Si₃N₄ slab isn't in its lowest form. The values here count from the slab as it was prepared, unless they say otherwise."], "doubts": ["This is one patch of 1.2 nm² of one glass, whose sites differ from each other and from other patches'. Its top has tetrahedra that share an edge, which may be unusually reactive.", "Some of these results are doubtful; see the notes after them."], "binding": {"value": {"quantity": "adsorption energy, which is negative where it binds. With its sign turned it's the barrier to desorption, if none lies in the way of adsorption", "eV": {"r²SCAN+rVV10": -1.18, "HSE06-D3(BJ)": -1.31, "optB88-vdW": -1.36, "rev-vdW-DF2": -0.99}, "agreement": "The slab's 4 methods with dispersion agree on the sign, and span 0.37 eV, or 31% of r²SCAN+rVV10's value."}, "relaxed_poses_above_the_lowest_in_r²SCAN+rVV10_eV": "0.00, 0.04, 0.06, 0.06, 0.07, 0.20. These are the relaxations' own energies, before any search for a lower magnetic state.", "held_by": "1 hydrogen bond between its O and the face's H", "shortest_distances_Å": {"its O to the face's H": 2.14}, "states": {"the surface alone": {"bonded_neighbours_Å": {"H183": "N181 1.01", "N193": "H195 1.01, H197 1.01, Si125 1.72"}, "bader_charges_e": {"H183": 0.37, "N193": -1.57}, "gap_eV": {"r²SCAN+rVV10": 3.77, "HSE06-D3(BJ)": 4.4}, "band_edges_from_the_vacuum_eV": {"r²SCAN+rVV10": {"highest_filled": -4.53, "lowest_empty": -0.76}, "HSE06-D3(BJ)": {"highest_filled": -5.15, "lowest_empty": -0.75}}, "dipole_e_Å": 0.96}, "the free molecule": {"bonded_neighbours_Å": {"Ru211": "O218 1.99, O214 1.99, O228 1.99, O242 2.00, O246 2.01, O232 2.01", "O218": "C216 1.28, Ru211 1.99", "H239": "C231 1.09"}, "bader_charges_e": {"Ru211": 1.73, "O218": -1.14, "H239": 0.0}, "moments_muB": {"molecule": 1.0, "Ru211": 0.79}, "homo_lumo_gap_eV": {"r²SCAN+rVV10": 0.85, "HSE06-D3(BJ)": 2.41}}, "the bound molecule": {"bonded_neighbours_Å": {"H183": "N181 1.01", "N193": "H195 1.01, H197 1.01, Si125 1.73", "Ru211": "O246 1.99, O228 2.00, O232 2.00, O242 2.01, O214 2.02, O218 2.02", "O218": "C216 1.29, Ru211 2.02", "H239": "C231 1.09"}, "bader_charges_e": {"H183": 0.42, "N193": -1.55, "Ru211": 1.71, "O218": -1.17, "H239": 0.09, "sum over the atoms from the gas": -0.03}, "moments_muB": {"cell": 1.0, "Ru211": 0.79}, "gap_eV": {"r²SCAN+rVV10": 0.86, "HSE06-D3(BJ)": 2.41}, "dipole_e_Å": 0.93}}, "vibrations": {"method": "r²SCAN+rVV10, harmonic, with imaginary wavenumbers written as negative", "moving_atoms": "C15H22O6Ru", "zero_point_energy_less_the_reactants_eV": 0.05, "wavenumbers_per_cm": [3403, 3193, 3182, 3181, 3140, 3138, 3132, 3130, 3130, 3108, 3101, 3096, 3095, 3083, 3073, 3068, 3033, 3032, 3025, 3008, 2999, 2998, 1585, 1568, 1552, 1548, 1540, 1539, 1495, 1489, 1484, 1478, 1471, 1470, 1467, 1463, 1461, 1461, 1457, 1457, 1422, 1419, 1387, 1385, 1385, 1382, 1380, 1379, 1374, 1292, 1287, 1285, 1218, 1217, 1215, 1180, 1056, 1051, 1050, 1048, 1042, 1042, 1040, 1038, 1034, 1032, 1031, 1029, 963, 961, 957, 950, 948, 945, 810, 796, 791, 709, 701, 694, 687, 675, 669, 657, 650, 646, 618, 560, 558, 556, 476, 468, 450, 446, 438, 430, 358, 342, 313, 307, 291, 282, 262, 262, 252, 250, 233, 225, 218, 209, 195, 190, 184, 180, 178, 168, 140, 107, 94, 90, 81, 81, 65, 61, 54, 46, 43, 41, 37, 30, 21, 15]}, "positions_Å": "Si125 -2.12 3.95 12.38; N181 3.78 8.90 13.90; H183 3.93 8.20 14.61; N193 -2.62 4.40 13.97; H195 -3.61 4.60 14.10; H197 -2.29 3.77 14.69; Ru211 1.97 8.07 17.59; C212 4.73 7.91 20.86; C213 4.20 7.77 19.46; O214 3.06 8.29 19.27; C215 4.97 7.11 18.49; C216 4.66 6.99 17.14; C217 5.63 6.32 16.22; O218 3.58 7.41 16.58; H219 5.79 7.65 20.93; H220 4.16 7.25 21.52; H221 4.57 8.93 21.21; H222 5.93 6.72 18.81; H223 5.95 7.02 15.44; H224 5.14 5.46 15.75; H225 6.52 5.97 16.74; C226 0.64 4.06 18.15; C227 0.74 5.45 17.60; O228 1.62 6.19 18.17; C229 -0.08 5.82 16.52; C230 -0.06 7.02 15.81; C231 -1.07 7.25 14.73; O232 0.77 7.98 15.99; H233 -0.25 3.54 17.80; H234 1.53 3.49 17.86; H235 0.63 4.10 19.24; H236 -0.80 5.09 16.19; H237 -0.59 7.68 13.85; H238 -1.81 7.97 15.08; H239 -1.59 6.33 14.44; C240 1.87 12.08 16.20; C241 1.49 10.85 16.97; O242 2.38 9.94 16.99; C243 0.24 10.79 17.60; C244 -0.24 9.75 18.39; C245 -1.56 9.89 19.11; O246 0.35 8.63 18.60; H247 2.88 12.40 16.48; H248 1.17 12.90 16.35; H249 1.90 11.82 15.14; H250 -0.38 11.67 17.53; H251 -1.39 9.79 20.18; H252 -2.04 10.84 18.90; H253 -2.22 9.07 18.81"}, "reactions": [{"sort": "exchange of its acac with the face's N–H", "equation": "N–H* + Ru(acac)₃ → N–Ru(acac)₂* + Hacac", "reacting_bonds": {"where_the_path's_search_began": "at an NH bonded to two Si, with that group's own hydrogen", "bonds_to_form": ["H179–O214", "Ru211–N143"], "bonds_to_break": ["N143–H179"], "bonds_free_to_break_or_stay": ["Ru211–O214", "Ru211–O218"]}, "outcome": "Two saddles were found on the path. The product has a lower form, which a learned potential found and DFT relaxed, and the way to it wasn't calculated. DFT relaxed another start at this site to a minimum with the by-product still adsorbed, and that gives the products on the surface. No way to it was joined.", "values": [{"quantity": "barrier, from the bound molecule to the highest saddle", "eV": {"r²SCAN+rVV10": 1.64, "HSE06-D3(BJ)": 1.66, "optB88-vdW": 1.5, "rev-vdW-DF2": 1.6}, "agreement": "The slab's 4 methods with dispersion span 0.16 eV, or 10% of r²SCAN+rVV10's value."}, {"quantity": "energy of the highest saddle, from the reactants apart", "eV": {"r²SCAN+rVV10": 0.45, "HSE06-D3(BJ)": 0.35, "optB88-vdW": 0.15, "rev-vdW-DF2": 0.61}, "agreement": "The slab's 4 methods with dispersion agree on the sign, and span 0.46 eV, or 102% of r²SCAN+rVV10's value."}, {"quantity": "reaction energy with all the products on the surface, from the reactants apart", "eV": {"r²SCAN+rVV10": -0.58, "HSE06-D3(BJ)": -0.7, "optB88-vdW": -0.95, "rev-vdW-DF2": -0.5}, "agreement": "The slab's 4 methods with dispersion agree on the sign, and span 0.45 eV, or 78% of r²SCAN+rVV10's value."}, {"quantity": "reaction energy with the by-product in the gas, from the reactants apart", "eV": {"r²SCAN+rVV10": 0.85, "HSE06-D3(BJ)": 0.57, "optB88-vdW": 0.59, "rev-vdW-DF2": 0.79}, "agreement": "The slab's 4 methods with dispersion agree on the sign, and span 0.28 eV, or 33% of r²SCAN+rVV10's value."}, {"quantity": "the same, with the product in its settled form", "eV": {"r²SCAN+rVV10": 0.0, "HSE06-D3(BJ)": -0.25, "optB88-vdW": -0.18, "rev-vdW-DF2": -0.03}, "agreement": "The slab's 4 methods with dispersion span 0.25 eV."}, {"quantity": "desorption energy of the by-product, which includes the surface's relaxation afterwards, with no barrier searched for", "eV": {"r²SCAN+rVV10": 1.43, "HSE06-D3(BJ)": 1.27, "optB88-vdW": 1.54, "rev-vdW-DF2": 1.29}, "agreement": "The slab's 4 methods with dispersion agree on the sign, and span 0.27 eV, or 19% of r²SCAN+rVV10's value."}], "notes": ["Where two minima follow each other on the path, the saddle between them wasn't located. They can differ in conformation or in bonding.", "HSE06-D3(BJ)'s values are less sure, since the program warned of saddle 1 and the surface after the step (dispersion reference change)."], "states": [{"state": "the path's start", "is": "a minimum", "energy_eV": -0.9, "lengths_Å": {"H179–O214": 2.6, "Ru211–N143": 4.14, "N143–H179": 1.01, "Ru211–O214": 2.0, "Ru211–O218": 2.01}, "bonded_neighbours_Å": {"N143": "H179 1.01, Si137 1.73, Si118 1.74", "H179": "N143 1.01", "Ru211": "O246 1.99, O242 1.99, O232 1.99, O214 2.00, O218 2.01, O228 2.03", "O214": "C213 1.28, Ru211 2.00", "O218": "C216 1.27, Ru211 2.01"}, "bader_charges_e": {"N143": -1.98, "H179": 0.4, "Ru211": 1.72, "O214": -1.15, "O218": -1.15, "sum over the atoms from the gas": -0.04}, "moments_muB": {"cell": 1.0, "Ru211": 0.79}, "gap_eV": {"r²SCAN+rVV10": 0.84, "HSE06-D3(BJ)": 2.4}, "dipole_e_Å": 0.91}, {"state": "saddle 1", "is": "a saddle", "energy_eV": 0.45, "lengths_Å": {"H179–O214": 1.74, "Ru211–N143": 2.65, "N143–H179": 1.03, "Ru211–O214": 2.54, "Ru211–O218": 2.03}, "angles_deg": {"N143–H179–O214": 145, "Ru211–O214–H179": 72, "H179–N143–Ru211": 76, "O214–Ru211–N143": 61, "O218–Ru211–N143": 89}, "imaginary_wavenumber_per_cm": 85, "bonded_neighbours_Å": {"N143": "H179 1.03, Si137 1.78, Si118 1.80", "H179": "N143 1.03", "Ru211": "O232 1.97, O228 2.01, O246 2.02, O218 2.03, O242 2.04", "O214": "C213 1.26", "O218": "C216 1.27, Ru211 2.03"}, "bader_charges_e": {"N143": -1.94, "H179": 0.44, "Ru211": 1.65, "O214": -1.22, "O218": -1.17}, "moments_muB": {"cell": 1.0, "Ru211": 0.77}, "gap_eV": {"r²SCAN+rVV10": 1.14, "HSE06-D3(BJ)": 2.63}, "dipole_e_Å": 0.98}, {"state": "intermediate 1", "is": "a minimum", "energy_eV": -0.51, "lengths_Å": {"H179–O214": 2.25, "Ru211–N143": 2.13, "N143–H179": 1.03, "Ru211–O214": 3.59, "Ru211–O218": 2.0}}, {"state": "intermediate 2", "is": "a minimum", "energy_eV": -0.51, "lengths_Å": {"H179–O214": 2.24, "Ru211–N143": 2.14, "N143–H179": 1.03, "Ru211–O214": 3.59, "Ru211–O218": 2.0}}, {"state": "saddle 2", "is": "a saddle", "energy_eV": -0.02, "lengths_Å": {"H179–O214": 1.12, "Ru211–N143": 2.08, "N143–H179": 1.45, "Ru211–O214": 3.34, "Ru211–O218": 2.04}, "angles_deg": {"N143–H179–O214": 175, "Ru211–O214–H179": 36, "H179–N143–Ru211": 90, "O214–Ru211–N143": 50, "O218–Ru211–N143": 86}, "imaginary_wavenumber_per_cm": 386, "bonded_neighbours_Å": {"N143": "Si137 1.76, Si118 1.81, Ru211 2.08", "H179": "O214 1.12", "Ru211": "O228 2.00, O246 2.01, O242 2.01, O232 2.03, O218 2.04, N143 2.08", "O214": "H179 1.12, C213 1.29", "O218": "C216 1.26, Ru211 2.04"}, "bader_charges_e": {"N143": -2.0, "H179": 0.61, "Ru211": 1.64, "O214": -1.22, "O218": -1.18}, "moments_muB": {"cell": 1.0, "Ru211": 0.75}, "gap_eV": {"r²SCAN+rVV10": 1.03, "HSE06-D3(BJ)": 2.47}, "dipole_e_Å": 1.26}, {"state": "the path's end", "is": "a minimum", "energy_eV": -0.03, "lengths_Å": {"H179–O214": 1.03, "Ru211–N143": 2.05, "N143–H179": 1.68, "Ru211–O214": 3.38, "Ru211–O218": 2.04}, "bonded_neighbours_Å": {"N143": "Si137 1.75, Si118 1.80, Ru211 2.05", "H179": "O214 1.03", "Ru211": "O228 2.01, O246 2.01, O242 2.01, O232 2.04, O218 2.04, N143 2.05", "O214": "H179 1.03, C213 1.31", "O218": "C216 1.25, Ru211 2.04"}, "bader_charges_e": {"N143": -2.0, "H179": 0.63, "Ru211": 1.64, "O214": -1.22, "O218": -1.18}, "moments_muB": {"cell": 1.0, "Ru211": 0.71, "N143": 0.12}, "gap_eV": {"r²SCAN+rVV10": 1.07, "HSE06-D3(BJ)": 2.46}, "dipole_e_Å": 1.31}, {"state": "the surface after the step", "is": "a minimum", "lengths_Å": {"Ru211–N143": 1.93}, "bonded_neighbours_Å": {"N143": "Si137 1.75, Si118 1.76, Ru211 1.93", "Ru211": "N143 1.93, O246 1.94, O242 2.01, O228 2.03, O232 2.05"}, "bader_charges_e": {"N143": -1.92, "Ru211": 1.55}, "moments_muB": {"cell": 1.0, "Ru211": 0.66, "N143": 0.19}, "gap_eV": {"r²SCAN+rVV10": 1.26, "HSE06-D3(BJ)": 2.43}, "band_edges_from_the_vacuum_eV": {"r²SCAN+rVV10": {"highest_filled": -3.95, "lowest_empty": -2.69}, "HSE06-D3(BJ)": {"highest_filled": -4.61, "lowest_empty": -2.18}}, "dipole_e_Å": 1.19}, {"state": "the leaving gas", "is": "a molecule of C₅H₈O₂", "lengths_Å": {"H179–O214": 1.03}, "bonded_neighbours_Å": {"H179": "O214 1.03", "O214": "H179 1.03, C213 1.32", "O218": "C216 1.25"}, "bader_charges_e": {"H179": 0.64, "O214": -1.2, "O218": -1.2}, "homo_lumo_gap_eV": {"r²SCAN+rVV10": 4.08, "HSE06-D3(BJ)": 4.96}}, {"state": "the settled product", "bonded_neighbours_Å": {"N143": "Si137 1.74, Si118 1.74, Ru211 2.00", "Ru211": "O232 1.99, O228 2.00, O246 2.05, O242 2.06, N143 2.00, N206 2.25"}, "bader_charges_e": {"N143": -1.98, "Ru211": 1.55}, "moments_muB": {"cell": 1.0, "Ru211": 0.69, "N143": 0.17}, "gap_eV": {"r²SCAN+rVV10": 1.23, "HSE06-D3(BJ)": 2.55}, "dipole_e_Å": 0.92}, {"state": "the products together on the surface", "bonded_neighbours_Å": {"N143": "Si137 1.75, Si118 1.77, Ru211 1.97", "H179": "O214 1.01", "Ru211": "N143 1.97, O246 2.00, O228 2.03, O242 2.05, O232 2.05, O218 2.07", "O214": "H179 1.01, C213 1.33", "O218": "C216 1.27, Ru211 2.07"}, "bader_charges_e": {"N143": -1.91, "H179": 0.65, "Ru211": 1.59, "O214": -1.21, "O218": -1.19}, "moments_muB": {"cell": 1.0, "Ru211": 0.58, "N143": 0.23}, "gap_eV": {"r²SCAN+rVV10": 0.74, "HSE06-D3(BJ)": 1.91}, "dipole_e_Å": 1.35}], "vibrations_at_its_top": {"method": "r²SCAN+rVV10, harmonic, with imaginary wavenumbers written as negative", "moving_atoms": "C15H23O6Ru", "zero_point_energy_less_the_reactants_eV": 0.02, "wavenumbers_per_cm": [3326, 3187, 3187, 3182, 3171, 3165, 3139, 3136, 3128, 3124, 3124, 3096, 3095, 3092, 3088, 3080, 3075, 3031, 3030, 3021, 3016, 3015, 3010, 1596, 1587, 1575, 1541, 1540, 1531, 1507, 1493, 1488, 1472, 1470, 1470, 1466, 1463, 1462, 1458, 1456, 1449, 1445, 1436, 1427, 1381, 1378, 1374, 1371, 1368, 1364, 1303, 1277, 1248, 1234, 1222, 1209, 1201, 1047, 1043, 1043, 1042, 1041, 1040, 1039, 1036, 1030, 1026, 1025, 1022, 1015, 964, 957, 952, 944, 943, 922, 821, 804, 786, 785, 736, 705, 687, 679, 667, 662, 661, 638, 621, 579, 563, 557, 549, 472, 453, 437, 433, 428, 408, 345, 333, 320, 293, 283, 275, 264, 251, 241, 225, 215, 211, 201, 197, 187, 174, 158, 144, 140, 134, 121, 107, 104, 85, 83, 80, 71, 65, 60, 51, 44, 34, 32, 26, 20, -81]}, "positions_Å": {"saddle 1": "Si118 8.54 5.77 12.42; Si137 9.47 7.96 12.83; N143 9.04 6.63 13.92; H179 8.16 6.88 14.39; Ru211 9.76 6.96 16.45; C212 5.20 5.87 16.42; C213 6.70 5.78 16.29; O214 7.28 6.83 15.89; C215 7.30 4.56 16.65; C216 8.66 4.20 16.77; C217 8.99 2.75 16.99; O218 9.68 4.95 16.71; H219 4.78 6.31 15.51; H220 4.96 6.55 17.24; H221 4.72 4.91 16.61; H222 6.61 3.77 16.90; H223 9.71 2.65 17.79; H224 9.46 2.36 16.08; H225 8.11 2.15 17.21; C226 13.61 6.96 14.54; C227 12.57 7.13 15.60; O228 11.41 6.73 15.31; C229 12.96 7.65 16.85; C230 12.17 7.60 17.98; C231 12.70 7.98 19.33; O232 10.95 7.20 18.01; H233 14.36 6.23 14.86; H234 13.14 6.63 13.62; H235 14.12 7.92 14.36; H236 13.99 7.97 16.96; H237 12.59 7.14 20.01; H238 12.11 8.80 19.73; H239 13.75 8.27 19.28; C240 7.25 8.41 19.61; C241 8.16 8.41 18.41; O242 8.47 7.24 18.00; C243 8.56 9.63 17.85; C244 9.43 9.84 16.77; C245 9.73 11.24 16.31; O246 10.02 8.93 16.10; H247 6.32 7.91 19.35; H248 7.03 9.42 19.96; H249 7.72 7.84 20.41; H250 8.17 10.52 18.33; H251 9.23 11.99 16.91; H252 10.81 11.41 16.35; H253 9.43 11.32 15.26", "the surface after the step": "Si118 8.52 5.77 12.42; Si137 9.48 7.94 12.87; N143 9.06 6.59 13.89; Ru211 9.52 5.88 15.62; C226 13.54 7.40 15.93; C227 12.29 6.67 16.32; O228 11.33 6.79 15.49; C229 12.28 5.88 17.48; C230 11.25 5.04 17.90; C231 11.43 4.20 19.14; O232 10.13 4.88 17.32; H233 14.26 7.45 16.75; H234 14.00 6.88 15.08; H235 13.30 8.40 15.58; H236 13.18 5.89 18.08; H237 11.36 3.15 18.87; H238 10.62 4.42 19.84; H239 12.39 4.38 19.62; C240 5.50 4.63 16.38; C241 6.75 5.45 16.33; O242 7.76 4.91 15.77; C243 6.75 6.71 16.96; C244 7.83 7.57 17.14; C245 7.67 8.81 17.97; O246 9.02 7.41 16.69; H247 5.42 3.98 15.51; H248 4.61 5.25 16.46; H249 5.53 3.97 17.26; H250 5.81 7.02 17.40; H251 6.63 9.15 18.00; H252 7.99 8.61 19.00; H253 8.31 9.60 17.58"}}], "rates": {"about": "Rates are by transition-state theory, from each named method's energies on r²SCAN+rVV10's structures, with a value for each temperature. The spread is the range of the methods' logarithms. rev-vdW-DF2 and optB88-vdW are close kin, so their agreement shows little. Gases are ideal, with their translation, rigid rotation, symmetry number and spin. Calculated vibrations are r²SCAN+rVV10's harmonic ones, of the whole molecule and of the surface's light atoms that it engages. A small imaginary one counts as real, and any under 50 cm⁻¹ is raised to that. Every site is taken to cover 0.2 nm², to match the calculated one, to ignore its neighbours and to trap each molecule that strikes it while it's empty. Desorption follows from that by detailed balance. “At once” marks a constant over kT/h, about 10¹³ s⁻¹, where this theory fails and no spread is given. A reaction's rate is how fast an unreacted site is converted for good, if that were its only reaction. A product can fall back until its by-product leaves, or until a further step uses it up, which is assumed to take a second. Only the time that a site spends unreacted is counted, so a rate can exceed that step's. The rate includes the wait for a molecule, so it can't exceed the collisions, and methods that all reach that limit may still differ on the barrier. Tunnelling, other conformers and a weakly bound molecule's free gliding are left out, so the spread isn't the whole error. These are single steps on an ideal face, and not rates of growth.", "celsius": [150, 250, 350, 450], "gas_pressure_Pa": 10, "log10_collisions_with_a_site_per_second": [4.1, 4.1, 4.0, 4.0], "the_whole_molecule": {"vibrations": "calculated", "entropy_of_adsorption_J_per_mol_K_at_250_C_and_1_bar": -239, "desorption": {"log10_prefactor_per_second_at_250_C": 20.3, "arrhenius_activation_energy_eV_at_250_C": {"r²SCAN+rVV10": 1.08, "rev-vdW-DF2": 0.88, "optB88-vdW": 1.25, "HSE06-D3(BJ)": 1.21}, "log10_rate_constant_per_second": {"r²SCAN+rVV10": [7.5, 10.0, 11.6, 12.8], "rev-vdW-DF2": [9.8, 11.8, "at once", "at once"], "optB88-vdW": [5.4, 8.3, 10.2, 11.6], "HSE06-D3(BJ)": [5.9, 8.7, 10.5, 11.9], "spread": [4.4, 3.5, null, null]}}, "log10_share_of_sites_taken_if_it_did_not_react": {"r²SCAN+rVV10": [-3.4, -5.9, -7.6, -8.8], "rev-vdW-DF2": [-5.7, -7.8, -9.1, -10.1], "optB88-vdW": [-1.3, -4.2, -6.2, -7.6], "HSE06-D3(BJ)": [-1.8, -4.6, -6.5, -7.9], "spread": [4.4, 3.6, 2.9, 2.5]}}, "reactions": [{"equation": "N–H* + Ru(acac)₃ → N–Ru(acac)₂* + Hacac", "vibrations": "calculated", "over_its_transition_state_from_the_bound_molecule": {"log10_prefactor_per_second_at_250_C": 12.7, "arrhenius_activation_energy_eV_at_250_C": {"r²SCAN+rVV10": 1.63, "rev-vdW-DF2": 1.58, "optB88-vdW": 1.49, "HSE06-D3(BJ)": 1.65}, "log10_rate_constant_per_second": {"r²SCAN+rVV10": [-6.7, -3.0, -0.5, 1.4], "rev-vdW-DF2": [-6.2, -2.6, -0.1, 1.6], "optB88-vdW": [-5.1, -1.7, 0.6, 2.3], "HSE06-D3(BJ)": [-7.0, -3.2, -0.7, 1.2], "spread": [1.9, 1.5, 1.3, 1.1]}}, "log10_reverse_rate_constant_per_second": {"r²SCAN+rVV10": [0.4, 2.7, 4.3, 5.4], "rev-vdW-DF2": [-0.5, 2.0, 3.7, 4.9], "optB88-vdW": [-0.4, 2.1, 3.8, 5.0], "HSE06-D3(BJ)": [0.2, 2.6, 4.2, 5.4], "spread": [0.9, 0.7, 0.6, 0.5]}, "desorption_of_its_by_product": {"log10_prefactor_per_second_at_250_C": 18.9, "arrhenius_activation_energy_eV_at_250_C": {"r²SCAN+rVV10": 1.31, "rev-vdW-DF2": 1.16, "optB88-vdW": 1.42, "HSE06-D3(BJ)": 1.14}, "log10_rate_constant_per_second": {"r²SCAN+rVV10": [3.3, 6.3, 8.3, 9.8], "rev-vdW-DF2": [5.0, 7.7, 9.5, 10.7], "optB88-vdW": [2.0, 5.2, 7.4, 9.0], "HSE06-D3(BJ)": [5.3, 7.9, 9.6, 10.9], "spread": [3.3, 2.7, 2.2, 1.9]}}, "log10_chance_that_a_colliding_molecule_reacts_before_it_leaves": {"r²SCAN+rVV10": [-14.2, -13.0, -12.1, -11.4], "rev-vdW-DF2": [-16.0, -14.4, -13.3, -12.5], "optB88-vdW": [-10.5, -10.0, -9.6, -9.3], "HSE06-D3(BJ)": [-12.9, -11.9, -11.2, -10.7], "spread": [5.5, 4.4, 3.7, 3.2]}, "log10_rate_per_site_per_second": {"r²SCAN+rVV10": [-10.1, -8.9, -8.1, -7.4], "rev-vdW-DF2": [-11.9, -10.3, -9.3, -8.5], "optB88-vdW": [-6.4, -5.9, -5.6, -5.3], "HSE06-D3(BJ)": [-8.8, -7.8, -7.2, -6.7], "spread": [5.5, 4.4, 3.7, 3.2]}}]}, "notes_on_the_results": {"doubts": ["D3's coefficients for Ru switch near these structures, by a step of about 0.13 eV for each such atom, so HSE06-D3(BJ)'s values are less sure."]}, "run_times": ["placing of the adsorbate's starts, by geometry alone: 14 s on 4 vCPUs (Intel Xeon).", "relaxations with a learned potential, and not DFT, 2 runs (253 atoms): 6 to 115 s each on one shared H100.", "anneals by molecular dynamics, and relaxations with a learned potential, and not DFT, 2 runs (238 to 253 atoms): 50 to 90 s each on one shared H100.", "search for poses with the learned potential PET-MAD-S 1.6.0 and D3 (253 atoms): 5,291 s on 16 vCPUs (AMD EPYC).", "r²SCAN+rVV10 relaxation, with the learned potential PET-MAD choosing the steps, 12 runs (210 to 253 atoms): 72 to 1,858 s each on 16 vCPUs (AMD EPYC, Intel Xeon).", "r²SCAN+rVV10 single point, with a search for lower electronic states, 13 runs (210 to 253 atoms): 88 to 1,317 s each on 16 vCPUs (AMD EPYC, Intel Xeon).", "r²SCAN+rVV10 relaxation of a molecule in the DFT code, with the learned potential PET-MAD choosing the steps (43 atoms): 376 s on 16 vCPUs (AMD EPYC).", "r²SCAN+rVV10 single point of a molecule in the DFT code, with a search for lower electronic states (43 atoms): 114 s on 16 vCPUs (AMD EPYC).", "search for the step's paths with the learned potential PET-MAD and D3(BJ) (253 atoms): 11,677 s on 32 vCPUs (AMD EPYC).", "first guesses at the step's saddles with the learned potential PET-MAD and D3(BJ) (253 atoms): 1,083 s on 16 vCPUs (Intel Xeon).", "searches for saddles and their ends with a learned potential, and not DFT, 3 runs (253 atoms): 79 to 814 s each on one shared H100.", "turning groups about their bonds, with no energies: 4 s on 4 vCPUs (AMD EPYC).", "checks of the proposed structures with the learned potential PET-MAD and D3(BJ) (253 atoms): 1,779 s on 8 vCPUs (AMD EPYC).", "r²SCAN+rVV10 search for saddles and their ends in the DFT code, with the learned potential PET-MAD choosing the steps (253 atoms): 8,910 s on 32 vCPUs (Intel Xeon).", "r²SCAN+rVV10 search for saddles and their ends in the DFT code, with the learned potential PET-MAD choosing the steps, 2 runs (253 atoms): 7,567 to 8,467 s each on 16 vCPUs (AMD EPYC).", "r²SCAN+rVV10 relaxation of a molecule in the DFT code, with the learned potential PET-MAD choosing the steps (15 atoms): 88 s on 8 vCPUs (Intel Xeon).", "r²SCAN+rVV10 single point of a molecule in the DFT code, with a search for lower electronic states (15 atoms): 100 s on 8 vCPUs (Intel Xeon).", "rev-vdW-DF2 single point, with a search for lower electronic states, 4 runs (210 to 253 atoms): 106 to 433 s each on 16 vCPUs (AMD EPYC, Intel Xeon).", "optB88-vdW single point, with a search for lower electronic states, 4 runs (210 to 253 atoms): 90 to 577 s each on 16 vCPUs (AMD EPYC, Intel Xeon).", "HSE06-D3(BJ) single point, with a search for lower electronic states, 3 runs (238 to 253 atoms): 593 to 1,379 s each on 32 vCPUs (AMD EPYC, Intel Xeon).", "ωB97M-V single point, with a search for lower electronic states (238 atoms): 6,204 s on 32 vCPUs (Intel Xeon).", "rev-vdW-DF2 single point of a molecule in the DFT code, with a search for lower electronic states (43 atoms): 78 s on 16 vCPUs (AMD EPYC).", "optB88-vdW single point of a molecule in the DFT code, with a search for lower electronic states (43 atoms): 86 s on 16 vCPUs (AMD EPYC).", "HSE06-D3(BJ) single point of a molecule in the DFT code, with a search for lower electronic states (43 atoms): 18 s on one H200.", "rev-vdW-DF2 single point of a molecule in the DFT code, with a search for lower electronic states (15 atoms): 65 s on 8 vCPUs (Intel Xeon).", "optB88-vdW single point of a molecule in the DFT code, with a search for lower electronic states (15 atoms): 65 s on 8 vCPUs (Intel Xeon).", "HSE06-D3(BJ) single point of a molecule in the DFT code, with a search for lower electronic states (15 atoms): 100 s on 8 vCPUs (Intel Xeon).", "HSE06-D3(BJ) single point, with a search for lower electronic states (210 atoms): 19 s on one H100.", "rev-vdW-DF2 single points on 5 structures in the DFT code, with a search for lower electronic states (253 atoms): 2,322 s on 16 vCPUs (Intel Xeon).", "optB88-vdW single points on 5 structures in the DFT code, with a search for lower electronic states (253 atoms): 1,655 s on 16 vCPUs (Intel Xeon).", "HSE06-D3(BJ) single points on 5 structures in the DFT code, with a search for lower electronic states (253 atoms): 6,965 s on 32 vCPUs (Intel Xeon).", "r²SCAN+rVV10 force constants by finite differences in the DFT code, 35 runs (43 to 253 atoms): 268 to 8,435 s each on 16 vCPUs (AMD EPYC, Intel Xeon).", "r²SCAN+rVV10 force constants by finite differences in the DFT code (15 atoms): 1,261 s on 8 vCPUs (Intel Xeon)."]}